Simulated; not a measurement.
{"formula": "CsTa3O6(SeO3)2", "space_group": "P-3m1", "property": "the gap in a hybrid whose share of exact exchange follows the crystal's screening", "method": {"name": "a dielectric-dependent hybrid, starting from the crystal as relaxed in r²SCAN", "program": "dft", "run_in": "DD-r²SCANH with spin–orbit coupling", "in_general": "DD-r²SCANH is r²SCAN with a share 1/ε∞ of exact exchange at every range. Elements beyond Ni bring spin–orbit coupling, except beside some lanthanides. Zero-point motion, narrowing wide gaps by up to 1 eV, is omitted. Allowing for both, over 39 solids (Riemelmoser et al., 2026, Nat. Commun. 17, 8323) its mean error was 0.1 eV for gaps under 4.5 eV and 0.4 above. HSE06 rivals it only below 2 eV. The DFT code gives the permittivity and the levels, and our own scripts find the band edges among them.", "caveats": ["This hybrid has no fitted number, but its authors chose r²SCAN as its base by agreement with measured band gaps, and this crystal may have been among those compared."]}, "notes": ["The DFT code calculated the crystal as relaxed in r²SCAN, with no atom moved, in the dielectric-dependent hybrid DD-r²SCANH, which here is r²SCAN with 26.1% exact exchange at every range."], "structure": {"cell": {"a": 5.549, "c": 10.662}, "sites": [["Cs", "1a", 0, 0, 0], ["Ta", "1b", 0, 0, 0.5], ["Ta", "2d", "1/3", "2/3", 0.3016], ["Se", "2d", "1/3", "2/3", 0.7501], ["O", "6i", 0.1658, 0.8342, 0.3918], ["O", "6i", 0.4925, 0.5075, 0.8233]], "relaxed_in": "r²SCAN", "starting_structure": "a measured one from the Crystallography Open Database"}, "values": {"band_gap_by_DD-r²SCANH_in_eV": 5.28, "excess_of_the_least_direct_gap_over_the_band_gap_by_DD-r²SCANH_in_eV": 0, "electronic_permittivity_by_r²SCAN": 3.83}, "notes_on_the_results": {"notes": ["That share is the inverse of the electronic permittivity, which by perturbation theory in r²SCAN is 3.83, the mean of the principal values 2.98, 4.26 and 4.26.", "Band gap in DD-r²SCANH, with spin–orbit coupling: 5.28 eV, direct, at Γ. Without the coupling the band gap is 5.35 eV."]}, "run_times": {"this_calculation": ["r²SCAN DFPT permittivity and Born charges with their ground state (18 atoms, 48 k-points, 48-point k-mesh for the density and further k-points of its own for the field's response): 12 s on 16 vCPUs (AMD EPYC).", "r²SCAN-based global hybrid single point with band energies (18 atoms, 36 k-points, bands at 4 k-points): 76 s on 16 vCPUs (AMD EPYC).", "r²SCAN+SOC single point with band energies (18 atoms, 36 k-points, with a search for the band edges over many further k-points): 13 s on 16 vCPUs (Intel Xeon).", "r²SCAN-based global hybrid+SOC single point (18 atoms, 36 k-points): 2.5 min on 16 vCPUs (AMD EPYC).", "Together these used 66 vCPU-minutes."]}}